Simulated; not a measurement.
{"material": "amorphous Si₇₂H₂₈ at 2.238 g/cm³", "family": "covalent amorphous films", "design": {"base": "Si", "second": "H", "second_percent": 28, "third": null, "third_percent": 0, "fourth": null, "fourth_percent": 0, "packing": 102}, "nominal_atomic_percent": {"H": 28.0, "Si": 72.0}, "method": "One cell of this glass, which learned potentials quenched from the melt and DFT then relaxed. One cell's values scatter about the glass's. Springs hindered gas molecules from forming while it was hot, and where there is Si they also hinder any O from bonding to C or H. The density is an input. So fast a quench leaves far more dangling bonds than a real film has, and the composition may really crystallise or unmix. VASP then calculated the cells in r²SCAN+rVV10 at one k-point, without spin. A cell counts as relaxed if no force is over 0.15 eV/Å. A learned potential proposes how the ions follow a strain or a field, and directions in which it slides are pinned. That can leave one cell's modulus a fifth too high. The moduli are Voigt's averages, an upper bound. Neighbours are counted within 0.4 Å of the sum of their covalent radii but not across four-membered rings, and their means are over the atoms other than hydrogen. The mean bond length averages each kind of bond's median, and leaves out bonds to hydrogen. The formation energy is from the elements' crystals and molecules, whose runs had their own cutoff and k-meshes, with no correction. The electrons' responses are plain r²SCAN's. The spectrum is of independent electrons on a finer mesh, with the empty bands raised by HSE06's shift. The index is at 633 nm, from ε∞ in a finite field, with that spectrum's dispersion. A defect's absorption can pull a cell's index below √ε∞.", "check_against_measurements": {"summary": "Against measurements on deposited films, at their measured densities, this method's mean error, and its root-mean-square error in a change, were: Young's modulus 15% high and 31% (9 cases, and 4 with no value); index 31% high and 76% (10 cases, and 7 with no value); dielectric constant κ 4% low and 23% (13 cases, and 1 with no value). Over amorphous materials of all sorts, they were 1% high and 2% for 50 bond lengths, and 1% high and 13% for 53 coordination numbers. The index did no better than predicting no change. No formation energy or thermal conductivity was compared.", "properties": {"Young's modulus": {"bar": "missed, with an error in a change of 31%, against a bar of 22% and 143% for predicting no change", "least_change_taken_as_resolved": "37%"}, "dielectric constant κ": {"bar": "missed, with an error in a change of 23%, against a bar of 15% and 40% for predicting no change", "least_change_taken_as_resolved": "27%"}, "mean bond length": {"bar": "missed, with an error in a change of 2.7% among films, against a bar of 2% and 22% for predicting no change", "least_change_taken_as_resolved": "4%"}, "mean coordination number": {"bar": "missed, with an error in a change of 13% (15% among films), against a bar of 10% and 69% for predicting no change", "least_change_taken_as_resolved": "17%"}}, "failed": {"refractive index": "an error in a change of 76%, against a bar of 3.5% and 18% for predicting no change"}}, "atoms_in_the_cell": {"H": 34, "Si": 87}, "density_g_per_cm3": 2.238, "youngs_modulus_gpa": 96.077, "mean_coordination": 3.989, "mean_bond_length_angstrom": 2.315, "formation_energy_ev_per_atom": 0.224, "pressure_gpa": 5.484, "static_dielectric_constant": 13.24, "refractive_index": 3.799, "bulk_modulus_gpa": 69.524, "shear_modulus_gpa": 37.835, "electronic_dielectric_constant": 11.702, "hse06_gap_between_levels_at_gamma_ev": 0.803, "failures": [], "structure_from_the_learned_potential": {"cubic_cell_side_angstrom": 12.25, "positions_angstrom": {"H": [[3.494, 3.772, 10.264], [3.456, 0.616, 1.728], [0.077, 1.128, 0.383], [10.706, 2.583, 0.762], [1.118, 1.841, 5.04], [12.225, 11.324, 7.154], [5.037, 11.469, 1.258], [6.407, 6.793, 1.077], [0.962, 10.91, 9.369], [2.087, 1.547, 8.919], [8.34, 2.628, 1.657], [4.008, 10.943, 3.929], [0.301, 0.763, 10.174], [1.069, 2.697, 11.325], [3.281, 10.39, 1.745], [2.177, 0.057, 12.189], [0.234, 2.207, 7.412], [1.93, 11.696, 7.763], [5.666, 1.488, 1.842], [4.816, 9.236, 1.954], [11.611, 2.51, 4.501], [10.676, 0.575, 4.246], [0.653, 3.712, 5.885], [11.182, 10.863, 9.464], [10.572, 12.184, 11.245], [3.332, 1.944, 11.308], [1.866, 1.142, 3.35], [2.894, 10.66, 10.43], [1.711, 10.713, 5.575], [0.345, 2.488, 2.249], [10.451, 2.1, 2.554], [6.22, 3.336, 2.983], [1.722, 3.77, 8.034], [2.555, 8.866, 0.638]], "Si": [[11.965, 10.287, 0.348], [6.079, 9.111, 2.729], [10.674, 10.14, 10.661], [4.666, 2.916, 7.791], [4.802, 1.744, 11.285], [4.515, 5.625, 1.711], [9.118, 11.443, 6.936], [5.137, 3.611, 5.605], [6.316, 3.367, 12.043], [7.12, 11.023, 3.484], [4.744, 7.794, 8.478], [11.096, 1.003, 10.348], [9.705, 7.702, 4.867], [6.509, 4.344, 1.929], [10.002, 6.513, 11.598], [5.545, 4.855, 8.565], [1.161, 8.391, 0.43], [4.667, 6.157, 6.838], [0.974, 3.774, 1.867], [8.55, 5.296, 2.657], [7.99, 6.562, 10.496], [6.307, 9.209, 5.964], [7.701, 12.22, 12.001], [3.139, 9.241, 7.587], [4.513, 10.518, 10.563], [7.66, 0.925, 6.412], [11.607, 4.965, 8.669], [11.443, 8.337, 6.371], [7.146, 8.594, 11.214], [10.487, 10.524, 2.196], [7.281, 8.012, 1.146], [2.328, 6.177, 6.906], [2.183, 8.369, 3.877], [2.831, 10.471, 3.146], [9.328, 7.053, 1.441], [2.505, 11.653, 6.404], [5.601, 11.366, 8.664], [6.071, 5.272, 10.779], [3.253, 3.734, 2.184], [11.215, 10.672, 6.271], [7.914, 2.207, 8.808], [4.258, 6.335, 11.784], [0.905, 4.09, 11.843], [1.588, 8.204, 6.138], [5.714, 1.383, 9.11], [6.945, 8.321, 7.935], [1.057, 7.809, 10.404], [5.954, 0.009, 5.133], [8.086, 2.162, 11.211], [7.759, 10.415, 8.561], [10.586, 3.229, 5.304], [10.259, 2.724, 11.608], [3.83, 6.729, 3.633], [9.019, 1.756, 2.652], [1.214, 12.115, 2.997], [11.029, 7.97, 10.155], [10.626, 7.027, 8.112], [1.357, 4.86, 5.279], [1.887, 9.762, 9.447], [4.449, 1.654, 4.595], [4.701, 10.85, 6.592], [5.748, 7.582, 4.51], [0.906, 12.202, 0.699], [8.414, 10.456, 10.741], [0.207, 5.408, 3.305], [8.58, 11.866, 1.892], [2.399, 1.574, 5.717], [11.165, 2.914, 7.516], [8.394, 6.524, 8.22], [10.34, 5.256, 4.197], [0.498, 7.559, 2.518], [4.279, 1.684, 2.323], [3.43, 4.553, 4.369], [11.127, 4.681, 10.914], [1.496, 5.907, 9.038], [5.394, 11.936, 12.155], [2.73, 4.963, 10.716], [4.883, 8.282, 10.744], [11.458, 11.573, 4.063], [7.678, 4.362, 7.798], [7.721, 6.357, 4.558], [7.354, 4.248, 5.515], [2.445, 2.497, 7.835], [9.926, 1.11, 8.365], [8.35, 9.919, 5.14], [8.516, 2.362, 4.838], [10.578, 8.325, 2.828]]}}, "structure_relaxed_by_dft": {"cubic_cell_side_angstrom": 12.25, "positions_angstrom": {"H": [[3.547, 3.852, 10.246], [3.38, 0.643, 1.73], [12.202, 1.129, 0.57], [10.698, 3.02, 0.986], [0.99, 1.765, 5.158], [12.237, 11.098, 7.099], [5.013, 11.502, 1.223], [6.587, 6.638, 0.898], [1.017, 10.987, 9.432], [2.064, 1.51, 8.963], [8.312, 2.614, 1.648], [3.895, 10.944, 4.076], [0.228, 0.824, 10.427], [1.159, 2.709, 11.252], [3.386, 10.441, 1.811], [2.078, 0.109, 0.006], [0.26, 2.19, 7.409], [1.929, 11.69, 7.784], [5.655, 1.462, 1.843], [4.695, 8.857, 1.668], [11.624, 2.359, 4.532], [10.642, 0.546, 4.29], [0.611, 3.73, 5.892], [11.174, 11.046, 9.541], [10.428, 0.02, 11.469], [3.335, 1.966, 11.129], [1.788, 1.038, 3.467], [2.941, 10.765, 10.465], [1.743, 10.785, 5.556], [0.418, 2.457, 2.268], [10.449, 1.854, 2.477], [6.194, 3.352, 3.024], [1.772, 3.775, 8.158], [2.508, 8.966, 0.663]], "Si": [[11.866, 10.287, 0.4], [5.934, 8.939, 2.501], [10.643, 10.223, 10.667], [4.684, 2.887, 7.81], [4.81, 1.787, 11.19], [4.492, 5.681, 1.741], [9.323, 11.755, 7.38], [5.126, 3.525, 5.61], [6.233, 3.43, 12.093], [6.756, 10.954, 3.175], [4.844, 7.865, 8.403], [11.037, 1.108, 10.651], [9.9, 7.214, 4.834], [6.449, 4.377, 1.968], [10.085, 6.578, 11.538], [5.502, 4.857, 8.566], [1.131, 8.435, 0.44], [4.711, 6.185, 6.833], [1.046, 3.73, 1.835], [8.556, 5.261, 2.608], [8.055, 6.56, 10.425], [6.478, 9.332, 5.81], [7.677, 0.062, 11.935], [3.133, 9.217, 7.554], [4.586, 10.525, 10.531], [7.933, 0.177, 5.712], [11.653, 4.992, 8.648], [11.396, 8.285, 6.341], [7.194, 8.582, 11.155], [10.334, 10.471, 2.254], [7.339, 7.931, 1.051], [2.362, 6.204, 6.923], [2.185, 8.329, 3.876], [2.817, 10.443, 3.174], [9.395, 7.011, 1.396], [2.523, 11.698, 6.429], [5.685, 11.398, 8.642], [6.106, 5.303, 10.757], [3.299, 3.754, 2.209], [11.062, 10.609, 6.294], [7.973, 2.449, 9.066], [4.307, 6.393, 11.804], [0.978, 4.088, 11.817], [1.546, 8.196, 6.126], [5.866, 1.412, 9.059], [7.03, 8.395, 7.804], [1.084, 7.888, 10.406], [5.756, 12.114, 4.972], [8.098, 2.338, 11.374], [7.82, 10.438, 8.564], [10.571, 3.079, 5.299], [10.259, 2.91, 11.827], [3.855, 6.708, 3.717], [8.976, 1.692, 2.607], [1.14, 12.017, 3.079], [11.057, 8.084, 10.103], [10.643, 7.041, 8.12], [1.356, 4.873, 5.309], [1.97, 9.848, 9.473], [4.348, 1.617, 4.586], [4.71, 10.806, 6.637], [5.8, 7.635, 4.452], [0.822, 12.197, 0.794], [8.385, 10.498, 10.754], [0.277, 5.365, 3.255], [8.41, 11.827, 1.835], [2.33, 1.636, 5.765], [11.221, 2.951, 7.517], [8.411, 6.548, 8.139], [10.406, 5.03, 4.065], [0.481, 7.539, 2.503], [4.258, 1.679, 2.308], [3.423, 4.518, 4.415], [11.204, 4.724, 10.891], [1.525, 5.977, 9.058], [5.363, 12.002, 12.125], [2.784, 5.031, 10.722], [4.926, 8.285, 10.684], [11.351, 11.502, 4.102], [7.648, 4.403, 7.782], [7.716, 6.298, 4.531], [7.336, 4.14, 5.498], [2.461, 2.488, 7.912], [9.938, 1.349, 8.629], [8.34, 10.262, 4.756], [8.5, 2.226, 4.797], [10.542, 8.27, 2.88]]}}, "run_times": ["melt and quenches on learned NEPs in LAMMPS, and an anneal on PET-MAD-S 1.6, 6 runs (121 to 122 atoms): 10,689 to 10,992 s each on 4 vCPUs (AMD EPYC).", "r²SCAN+rVV10 relaxation in VASP, 6 runs (121 to 122 atoms): 195 to 485 s each on 16 vCPUs (AMD EPYC).", "r²SCAN response to a field in VASP, 4 runs (121 to 122 atoms): 528 to 1,389 s each on 16 vCPUs (AMD EPYC, Intel Xeon).", "r²SCAN+rVV10 force constants in VASP, 4 runs (121 to 122 atoms): 376 to 593 s each on 16 vCPUs (AMD EPYC, Intel Xeon).", "r²SCAN+rVV10 elastic constants in VASP, 6 runs (121 to 122 atoms): 534 to 770 s each on 16 vCPUs (AMD EPYC, Intel Xeon).", "HSE06 levels in VASP, 4 runs (121 to 122 atoms): 48 to 82 s each on 16 vCPUs (AMD EPYC, Intel Xeon).", "r²SCAN optical spectrum in VASP, 4 runs (121 to 122 atoms): 264 to 502 s each on 16 vCPUs (AMD EPYC)."]}